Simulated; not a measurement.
{"material": "amorphous Fe₆₅Hf₁₉B₁₆", "nominal_atomic_percent": {"B": 16.0, "Fe": 65.0, "Hf": 19.0}, "how_its_cells_were_made": "The learned potential PET-OMat-S 1.0 cooled 4 melts of about 100 atoms (starting temperature 3700 to 4200 K) at 100 to 120 K/ps, with its pressure corrected to DFT's, to 45% of their starting temperature, and then to 300 K in a few ps. VASP, in r²SCAN at one k-point, with collinear spin from a ferromagnetic start, then relaxed each glass's atoms and volume at 0 K. So fast a quench leaves more disorder than a real glass has, and the composition may really crystallise or unmix.", "cell": "Number 3 of 4. One cell's values scatter about the glass's.", "atoms_in_the_cell": {"B": 16, "Fe": 65, "Hf": 19}, "structure": {"method": "A learned potential's quench, relaxed in r²SCAN by VASP.", "cubic_cell_side_angstrom": 10.801, "positions_angstrom": {"B": [[4.55, 8.97, 1.21], [7.44, 9.79, 9.92], [0.17, 0.56, 1.86], [8.16, 8.23, 6.92], [4.04, 5.62, 9.99], [4.16, 3.87, 10.4], [7.88, 2.23, 10.28], [1.39, 0.2, 7.89], [6.82, 2.63, 6.06], [7.31, 6.28, 4.54], [0.93, 3.42, 9.85], [5.73, 3.63, 4.99], [4.72, 0.07, 8.7], [5.75, 6.26, 9.86], [2.05, 1.93, 4.03], [3.89, 7.02, 4.48]], "Fe": [[6.7, 9.55, 7.91], [2.04, 6.85, 9.6], [3.68, 5.18, 5.71], [1.53, 4.19, 4.32], [7.34, 10.38, 3.32], [6.16, 2.95, 0.11], [7.4, 5.82, 2.42], [5.85, 9.99, 5.18], [8.32, 0.66, 8.84], [7.72, 4.17, 4.56], [9.01, 9.16, 8.61], [9.54, 6.41, 1.31], [8.47, 6.2, 6.31], [10.06, 3.69, 4.56], [3.16, 1.24, 7.6], [0.03, 8.2, 3.32], [3.95, 7.03, 0.71], [2.19, 0.74, 2.06], [10.67, 5.03, 10.58], [1.68, 6.76, 4.41], [9.74, 2.51, 9.59], [8.63, 8.48, 2.33], [0.04, 2.07, 3.11], [2.38, 8.82, 0.1], [6.96, 2.61, 8.31], [4.53, 6.23, 7.98], [0.76, 8.98, 8.47], [5.58, 5.17, 0.84], [2.07, 9.98, 6.32], [6.0, 1.54, 4.45], [2.84, 9.95, 8.85], [3.57, 0.76, 5.11], [8.45, 1.84, 3.88], [4.37, 9.65, 7.05], [0.63, 5.44, 6.16], [4.24, 2.81, 1.43], [4.7, 3.07, 6.68], [4.73, 10.65, 2.96], [0.06, 4.34, 8.22], [3.88, 3.06, 4.11], [0.45, 4.7, 2.2], [2.24, 2.93, 6.09], [2.15, 3.07, 2.3], [6.55, 4.75, 6.72], [2.56, 2.37, 10.52], [3.74, 9.04, 4.91], [9.75, 10.44, 3.61], [5.52, 4.44, 8.93], [6.44, 1.32, 1.84], [0.33, 2.58, 0.81], [7.05, 6.93, 8.26], [6.05, 3.52, 2.83], [6.4, 9.76, 1.0], [5.73, 0.93, 7.09], [4.61, 2.2, 9.18], [5.52, 5.48, 4.15], [10.5, 8.13, 10.53], [8.08, 8.32, 4.69], [10.25, 0.26, 7.79], [1.22, 6.87, 1.31], [6.31, 0.63, 9.93], [2.3, 4.74, 0.34], [0.35, 9.45, 1.53], [0.92, 2.19, 8.15], [1.37, 10.46, 3.97]], "Hf": [[10.45, 8.65, 5.91], [5.77, 7.45, 6.1], [9.03, 3.21, 6.91], [9.7, 6.09, 3.96], [10.07, 6.73, 8.37], [4.05, 0.28, 0.3], [0.71, 0.22, 10.25], [8.65, 3.56, 1.71], [8.15, 0.11, 6.05], [2.74, 8.63, 2.7], [2.53, 7.43, 6.9], [8.02, 4.75, 9.63], [2.73, 4.28, 8.36], [5.83, 7.93, 3.01], [8.76, 0.24, 0.89], [0.26, 1.24, 5.61], [7.64, 7.6, 10.8], [3.38, 5.43, 2.72], [4.94, 8.53, 9.55]]}}, "density": {"method": "The volume that VASP's r²SCAN gave after the learned potential's quench.", "known_error": "Against 31 measured amorphous metals it was 3% high on average, and its root-mean-square error in a change was 9%.", "g_per_cm3": 9.48}}